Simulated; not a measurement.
{"formula": "Cd4Te3Se", "space_group": "R3m", "property": "orbital make-up of the electronic states", "method": {"name": "r²SCAN+rVV10, with Löwdin's projections of the states", "program": "our DFT code", "known_error": "In our tests on 61 crystals, our DFT code and VASP agreed within 0.05 eV on a centre and 1 point on a share nine times in ten, but another choice of orbitals often changes a share by 10 to 60% of itself, and typically moves a centre by 0.1 eV, or by 0.3 for an early metal's d and 0.7 for a metal's p."}, "notes": ["Our DFT code projects the states on free atoms' orbitals, made orthogonal by Löwdin's method, and our own script averages over energy, so counts and shares are approximate.", "A shell's centre is the mean energy of the middle 80% of its filled states, over all its element's atoms, and its marks are the means around their 10% and 90% points. Its count includes its share of the bonds, so a formally empty shell has one too.", "In our tests against measurement (in arXiv:1505.05245 and arXiv:2007.11150), r²SCAN put the d states of Zn and Cd 1.6 to 3.2 eV too high.", "Energies are from the valence-band top, and states are counted down to −17 eV. A shell may have gaps between its marks, so its centre is a mean and needn't be a level. Weight in a distant band can pull a mark far out, and the centre too.", "The shares of the highest filled and the lowest empty state are means over any states that are degenerate with them. Those within 0.3 eV can differ, since a flatter band nearby can outweigh that state.", "These states are calculated without spin–orbit coupling, which would split Se 4p and Te 5p.", "The remaining notes are on the crystal's structure and ground state.", "Without spin–orbit coupling, a narrow gap in r²SCAN+rVV10 of a compound of Sb, Te, Hg or Tl can be too wide as well as too narrow.", "With spin–orbit coupling a gap in r²SCAN+rVV10 is usually too narrow, so it needn't be nearer the real one than the gap without."], "caution": "Some of these results are doubtful; see the notes after them.", "values": {"filled_shells": {"Cd 4d": {"electrons_per_atom": 10.0, "centre_eV": -8.34, "lower_mark_eV": -8.5, "upper_mark_eV": -8.0}, "Te 5s": {"electrons_per_atom": 1.9, "centre_eV": -10.82, "lower_mark_eV": -11.2, "upper_mark_eV": -7.2}, "Te 5p": {"electrons_per_atom": 5.1, "centre_eV": -2.02, "lower_mark_eV": -4.5, "upper_mark_eV": -0.7}, "Se 4p": {"electrons_per_atom": 5.2, "centre_eV": -2.45, "lower_mark_eV": -4.7, "upper_mark_eV": -1.1}}, "shares_within_0.3_eV_of_the_valence_band_top_percent": {"Te 5p": 87, "Se 4p": 6, "Cd 4d": 4, "the rest": 3}, "shares_within_0.3_eV_of_the_conduction_band_bottom_percent": {"Te 5s": 10, "Te 5p": 10, "Se 4p": 4, "the rest": 75}, "shares_of_the_highest_filled_state_percent": {"Te 5p": 90, "Cd 4d": 4, "Se 4p": 3, "the rest": 2}, "shares_of_the_lowest_empty_state_percent": {"Te 5s": 14, "Te 5p": 4, "the rest": 82}}, "structure": {"cell": {"a": 4.536, "c": 44.43}, "sites": [["Cd", "3a", 0, 0, 0], ["Cd", "3a", 0, 0, 0.2473], ["Cd", "3a", 0, 0, 0.4948], ["Cd", "3a", 0, 0, 0.7424], ["Te", "3a", 0, 0, 0.184], ["Te", "3a", 0, 0, 0.4315], ["Te", "3a", 0, 0, 0.9364], ["Se", "3a", 0, 0, 0.6829]], "relaxed_in": "r²SCAN+rVV10", "starting_structure": "a calculated one from the Alexandria database"}, "ground_state": {"method": "r²SCAN+rVV10", "program": "our DFT code", "energy_above_hull_meV_per_atom": 14, "magnetic_order": "none"}, "notes_on_the_results": {"notes": ["The rest of the states lies in shells that aren't named, such as most elements' outer s, or in no orbital, as between the atoms. At the conduction-band bottom it is so large that the named shells are a poor description. Most metals' empty p shells aren't projected on, so their neighbours' counts and shares take in part of that weight.", "The remaining notes are on the crystal's structure and ground state.", "Another structure of this formula, one from the Materials Project in space group Pmm2, lies 6 meV per atom below the crystal."]}, "run_times": {"this_property": ["Our DFT code, r²SCAN+rVV10 single point with density of states (8 atoms, 8×8×8 k-mesh, 14×14×14 k-mesh for the density of states): 53 s on 16 vCPUs (AMD EPYC)."]}}